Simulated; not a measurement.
{"formula": "Pd4Pt3P2", "space_group": "P-1", "property": "plasma frequency and Fermi velocity", "method": {"name": "r²SCAN", "program": "The DFT code and BoltzTraP2 26.3.1", "known_error": "In our tests on 28 metals, its plasma frequencies missed the measured ones by 13% in the median and were mostly too high, most of all in the magnets Fe and FeSn, at 1.7 and 2.6 times the measured."}, "notes": ["BoltzTraP2 interpolated the bands from 6371 irreducible k-points. The sums over the Fermi surface are at 300 K, without spin–orbit coupling. The plasma frequency is Drude's, unscreened. All electrons are taken to have one mean free path λ, which isn't calculated. Correlations that make electrons heavier are left out."], "structure": {"cell": {"a": 4.432, "b": 4.556, "c": 7.621, "alpha": 98.83, "beta": 103.77, "gamma": 105.84}, "sites": [["Pd", "2i", 0.25, 0.2152, 0.4598], ["Pd", "2i", 0.3431, 0.7527, 0.7797], ["Pt", "1a", 0, 0, 0], ["Pt", "2i", 0.2591, 0.6206, 0.1958], ["P", "2i", 0.1694, 0.2012, 0.7511]], "relaxed_in": "r²SCAN", "starting_structure": "a calculated one from the Alexandria database"}, "values": {"plasma_frequency_eV": 3.05, "rms_fermi_velocity_1e5_m_per_s": 3.51, "resistivity_times_mean_free_path_1e-16_ohm_m2": 20.5, "lowest_plasma_frequency_eV": 2.79, "highest_plasma_frequency_eV": 3.29, "resistivity_times_mean_free_path_along_best_axis_1e-16_ohm_m2": 18.7, "resistivity_times_mean_free_path_along_worst_axis_1e-16_ohm_m2": 24.1}, "ground_state": {"method": "r²SCAN", "program": "dft", "energy_above_hull_meV_per_atom": 38, "magnetic_order": "none"}, "notes_on_the_results": {"notes": ["The plasma frequency is 3.29 eV at 25° from b, 3.05 at 28° from the normal to the bc plane and 2.79 at 5° from [11−1], with a root mean square of 3.05. On their own k-mesh, these sums have 0.45 states per eV and atom at the Fermi level.", "The resistivity times λ is 18.7 × 10⁻¹⁶ Ω m² at 29° from the normal to the ac plane, 19.3 at 30° from [101] and 24.1 at 12° from [11−1], with a harmonic mean of 20.5."]}, "run_times": {"this_property": ["r²SCAN single point with band energies, 13 runs (9 atoms, 405 k-points): from 20 s (bands at 302 k-points) to 29 s (bands at 1,081 k-points) on 16 vCPUs (AMD EPYC), summing to 5.2 min.", "BoltzTraP2, band interpolation and Boltzmann transport, 3 runs (9 atoms, 6 bands): from 4 s (302 irreducible k-points) to 24 s (2,162 irreducible k-points) on 4 vCPUs (AMD EPYC), summing to 35 s.", "BoltzTraP2, band interpolation and Boltzmann transport (9 atoms, 6 bands, 6,371 irreducible k-points): 2.2 min on 32 vCPUs (AMD EPYC).", "Together these used 2.6 vCPU-hours."]}}